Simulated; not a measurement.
{"formula": "AgBO2", "space_group": "Cc", "property": "point defect", "of": {"defect": "Ag vacancy"}, "method": {"name": "HSE06 supercell at one k-point, with the atoms held where r²SCAN left them after a search in PBEsol, and corrected for its size", "program": "VASP 6.6.1, with our DFT code for the band gap and the permittivities, and pydefect 0.10.1 for the correction", "known_error": "This sort of defect wasn't checked systematically, but donors' levels deeper than 0.1 eV were 0.3 eV from measured ones on average, and anion vacancies' 0.5 eV."}, "notes": ["Charges from +1 to −1 were calculated, in a supercell of 72 atoms whose images lie 10.4 Å apart. There, at one mean-value k-point, away from Γ, VASP relaxed nine defect structures with PBEsol, and then, with r²SCAN, the best at each charge that the defect held. A relaxation stops, often at its first step in the second functional, once it is predicted to gain under 4 meV more in the first or 8 meV in the second, and that gain is counted. One that runs out of steps may have up to 50 meV left. The size correction (after Kumagai and Oba) uses a static permittivity of 4.4 to 7.5 by axis.", "The remaining notes are on the crystal's structure and ground state.", "r²SCAN puts Cu's and Ag's filled d levels too high, so such a compound's gap is typically 0.8 to 1.5 eV too narrow, and can close."], "caution": "Some of these results are doubtful; see the notes after them.", "structure": {"cell": {"a": 4.263, "b": 12.31, "c": 4.413, "beta": 99.51}, "sites": [["Ag", "4a", 0, 0.2405, 0], ["B", "4a", 0.1445, 0.0493, 0.6115], ["O", "4a", 0.0832, 0.0366, 0.2938], ["O", "4a", 0.2612, 0.1445, 0.7315]], "relaxed_in": "r²SCAN", "starting_structure": "a calculated one from the Open Quantum Materials Database"}, "values": {"host_band_gap_eV": 2.77, "stable_charges": [0, -1], "further_charges_may_be_stable": true, "transition_levels": [{"charges": "0/-1", "above_valence_band_eV": null, "below_conduction_band_eV": null}]}, "ground_state": {"method": "r²SCAN", "program": "our DFT code", "energy_above_hull_meV_per_atom": 63, "magnetic_order": "none"}, "notes_on_the_results": {"notes": ["VASP then ran HSE06 on two of the defect's structures and on the perfect cell, with the atoms held. Those are the states that were stable in r²SCAN or might become so, and the hybrid hasn't tested any other charge. The valence-band top is the perfect cell's highest level, moved by r²SCAN's step from its k-point to the true top, and the gap of 2.8 eV is HSE06's by our DFT code.", "As the Fermi level rises through the gap, the defect's charge goes from 0 to −1. (0/−1) isn't settled: at a charge of 0, no state was found that holds its hole, but with a calculated band mass of 1.1 free-electron masses that would be bound too tightly for a hydrogen-like model. It isn't known whether the defect can turn positive.", "Counting from the valence-band top, the study from r²SCAN's energies, in the same gap, has (0/−1) not settled.", "At a charge of −1, its 2 nearest O (at first 2.11 Å away) move about 0.05 Å outwards.", "In HSE06 some of the charge is in a band at a charge of 0, so that state is left out.", "These further numbers aren't settled. A state at a charge of 0 isn't counted, since some of the charge is in a band. If it is counted, then by HSE06's own states, at 0 and −1, (0/−1) lies 0.32 eV above the valence-band top. The energy of so spread a hole depends on the cell. At its one k-point, the perfect crystal's highest filled level lies 0.02 eV below the valence-band top, and the hole gains up to 0.13 eV by exchange with itself.", "HSE06 often makes so wide a gap too narrow, by a few tenths of an eV or, in the widest, by over 2 eV, so levels may lie further from one edge or both than is given, and one just inside the true gap may be missed.", "The remaining notes are on the crystal's structure and ground state.", "Another structure of this formula, one from the Materials Project in space group Pbcn, lies 63 meV per atom below the crystal."]}, "run_times": {"this_property": ["Our DFT code, r²SCAN single point (8 atoms, 80 k-points): 17 s on 4 vCPUs (AMD EPYC 7R43).", "Our DFT code, HSE06 single point (8 atoms, 80 k-points): 35 s on 16 vCPUs (AMD EPYC).", "Our DFT code, r²SCAN single point with band energies (8 atoms, 240 k-points, bands at 4 k-points): 17 s on 4 vCPUs (AMD EPYC).", "Our DFT code, r²SCAN DFPT Γ-point phonons, permittivity and Born charges with their ground state (8 atoms, 135 k-points, further k-points of its own for the field's response): 34 s on 16 vCPUs (AMD EPYC).", "pydefect, finite-size charge corrections, 9 runs: 2 to 3 s each on 4 vCPUs, summing to 20 s.", "Its runs, timed or not, include those on the perfect crystal, and the semilocal search for the defect's structures."]}}